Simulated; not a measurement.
{"film": "amorphous In–Zn oxide (In:Zn = 5:1)", "defect": "two H in an oxygen vacancy", "method": "Plane-wave PAW DFT in VASP 6.6.1, with the potentials In_d, Ga_d_GW, Zn, O and H, at 450 eV, in a periodic amorphous cell of about 72 metal atoms, made self-consistent at the one k-point (¼, ¼, ¼). Each run begins with a rough one in PBEsol, which in a charged cell gives a BRMIX warning, as it starts from neutral atoms. Every run is a single point at a structure that r²SCAN relaxed in our DFT code, in a cell that a learned potential had quenched. A defect's structure is a minimum from a search about one site. It needn't be the lowest there, nor its charge the stable one. The cell has one defect for about 100 O, and a uniform background cancels any charge. Its O are matched to the perfect film's by the least movement, which also names any vacant site, and a distance from the defect is from the nearest of that site and its H. r²SCAN and LAK are meta-GGAs, and HSE06 is a screened hybrid. A shift is a core electron's binding energy, as XPS sees it, less its element's mean in the perfect cell. An initial-state shift has no hole, and is that of the depth of r²SCAN's 1s level, for the metals too. A shift with the hole comes from the cost in total energy of taking an electron from one atom's O 1s, In 3d, Ga 2p or Zn 2p shell and out of the cell, while the valence electrons relax, without spin, and the atoms and the other core electrons are held. That cost less the 1s level's depth is set against its mean over eight O, or two atoms of that metal, drawn at random from the perfect cell, and the difference is added to the initial-state shift. A defect's cell is aligned with the perfect one on the levels of the half of the atoms that lie furthest from the defect. The atoms described are any hydroxyl's O, the nearest metal to any H on metal and, where electrons are trapped, the nearby metal or pair of metals whose spheres gain most s electrons in r²SCAN. Beside an H, those must also match the metals that hold the electrons in our DFT code. If that leaves no O or no metal, the most changed one is added, which is that within 4 Å whose 1s level the defect moves most, up or down. In, Ga and Zn count as bonded to O within 2.65, 2.35 and 2.5 Å, and to H within 2.45, 2.2 and 2.25, and H to O within 1.3.", "film's_making": "The film is modelled by 7 cubic, periodic and stoichiometric cells of 174 atoms, with no surface and no hydrogen of their own. A learned potential cooled each from a melt, at 30 K/ps from 1,900 to 700 K, at no pressure. Most compositions were cooled more slowly, but those like this one then tend to crystallise. 1 more of this film's cells was dropped for beginning to crystallise. r²SCAN relaxed the cells to zero pressure, though a cube keeps a shear stress of about 1 GPa, and aged them: it put a vacancy (neutral, and +2) or a proton at each O, or a hydride beside each metal atom, relaxed, undid that and relaxed again, and kept any form that was over 0.04 eV lower with no O–O or metal–metal bond. A wider search can still find lower ones. A sputtered or ALD film isn't made so, and its structure may differ.", "known_errors": "An initial-state shift can have the wrong sign beside a defect: in our first 450 or so defects, r²SCAN's hole added 0.4 to 1.0 eV at a hydroxyl, and took 0.3 to 1.0 eV from a metal with trapped electrons, 0.2 ± 0.1 from a hydride's metal and 0.1 ± 0.2 from an O beside a vacancy. Beside a charged defect that was alone, with no free carriers, the shifts would be roughly 0.2 eV higher for each positive charge and lower for each negative one, which can be 100% of them, and that isn't added. The few drawn atoms leave the zero of the shifts with a hole unsure by about 0.04 eV, or 8% of a shift of 0.5 eV. In five defects' cells, a cutoff of 600 eV or four k-points moved r²SCAN's shifts by at most 0.01 eV, or 2% of their mean size. Between gases, such shifts were within about 5% of those of PySCF with all electrons, though each metal had only two or three gases. No larger cell was tried, and no second code has repeated a film.", "lab_check": "Against hydroxyls' measured O 1s shifts in eight crystalline hydroxides and oxyhydroxides, r²SCAN's were 14% (0.16 eV) off on average, mostly too small, which passes our bar of 25%. LAK's and HSE06's were 12% off. In amorphous InGaZnO₄, ZnGa₂O₄ and ZnAl₂O₄, seven separations of O 1s from a metal's line, less the same in that metal's own oxide, were 92% (0.23 eV) off in r²SCAN, which misses that bar, though the sources themselves scatter by 0.1 to 0.3 eV. The shifts of metal–metal bonds in GaSe and InSe had the right sign and were 33% too small, but are too few for a test. No shift at a vacancy or a hydride was checked.", "series": "XPS shifts: pairs of H in oxygen vacancies in amorphous In–Zn oxide (In:Zn = 5:1)", "cell": {"name": "cell 3, site 164", "atoms_with_no_defect": "In60 Zn12 O102", "side_Å": 13.24, "film's_density_g/cm³": 6.63}, "charge": "0", "hydrogen_is": "two H on metals", "metals_about_the_vacant_site_in_the_perfect_film": "In2Zn", "atoms_within_4_Å_of_the_defect_or_described_below,_by_their_numbers_in_this_cell,_xyz_in_Å": "the vacant site: 2.74 -0.49 -2.74; H 173: 0.00 0.00 0.00; H 174: 2.83 -0.24 -2.82; Zn 60: 4.21 -0.19 -3.84; In 45: -0.53 -1.65 -0.35; In 38: 2.11 1.45 -1.92; O 164: 0.19 1.94 -1.13; In 39: -1.77 1.44 -0.04; In 28: 2.00 -2.49 -3.91; O 101: 1.71 -1.78 0.65; O 83: -2.44 -0.57 -0.79; O 110: 0.87 -2.41 -2.14; O 99: -1.45 1.24 2.02; O 171: 1.02 1.69 -3.73; O 145: 5.24 1.26 -2.70; O 103: 3.64 1.02 -5.27; O 153: -0.81 -2.13 1.77; O 126: 3.38 1.07 -0.30; O 90: 3.89 -2.36 -4.64; O 78: 4.94 -1.57 -1.15; In 11: 2.63 0.02 1.34; In 21: -0.31 -0.33 2.95; O 74: 1.13 -1.08 -5.25; O 131: 1.32 0.89 2.67; Zn 67: 5.06 -2.71 -2.84; In 51: 1.59 1.06 -5.59; In 33: 5.47 0.40 -0.77; O 85: 5.99 -1.15 -3.74; In 24: 2.33 -3.27 -0.69; O 135: 3.31 -3.95 -2.42; Zn 62: 0.49 3.52 0.09; O 157: 2.87 3.36 -2.63; In 10: -0.98 1.91 -3.12; O 149: -1.47 -0.15 -3.54; O 108: -2.58 2.17 -1.83; O 112: -1.36 -3.50 -0.94; O 130: -1.39 3.55 0.69", "about_this_form": ["This form is a minimum in r²SCAN, but not in HSE06. Relaxing it in HSE06 in our DFT code led to another structure, with a move of 0.6 Å. All values here, HSE06's included, are at r²SCAN's structure."], "atoms": [{"line": "O 1s of atom 157", "is": "the most changed O within 4 Å", "neighbours_(and_how_many_O_each_metal_has)": "In at 2.17 Å (4 O), In at 2.18 Å (5 O), In at 2.19 Å (6 O), In at 2.33 Å (6 O)", "from_the_defect_Å": 3.61, "in_the_perfect_film": "In at 2.11 Å (5 O), In at 2.18 Å (6 O), In at 2.21 Å (5 O), In at 2.46 Å (6 O)", "moved_from_there_Å": 0.21, "initial-state_shift_in_r²SCAN_eV": 0.18, "of_which_the_change_from_the_perfect_film_eV": 0.52, "shift_with_the_hole_eV": {"r²SCAN": 0.11, "LAK": 0.13, "HSE06": 0.11}}, {"line": "In 3d of atom 45", "is": "the nearest metal to an H on metal", "neighbours": "O at 2.11, 2.19, 2.24, 2.39 and 2.45 Å; H at 1.77 Å; nearest metal In at 3.30 Å", "from_the_defect_Å": 1.77, "in_the_perfect_film": "O at 2.10, 2.14, 2.17, 2.20 and 2.23 Å; nearest metal In at 3.22 Å", "moved_from_there_Å": 0.12, "initial-state_shift_in_r²SCAN_eV": 0.19, "of_which_the_change_from_the_perfect_film_eV": -0.2, "shift_with_the_hole_eV": {"r²SCAN": -0.05, "LAK": -0.05, "HSE06": -0.07}}, {"line": "Zn 2p of atom 60", "is": "the nearest metal to an H on metal", "neighbours": "O at 1.96, 2.03, 2.12 and 2.34 Å; H at 1.72 Å; nearest metal Zn at 2.85 Å", "from_the_defect_Å": 1.72, "in_the_perfect_film": "O at 1.93, 1.97, 2.04, 2.12 and 2.36 Å; nearest metal Zn at 2.81 Å", "moved_from_there_Å": 0.09, "initial-state_shift_in_r²SCAN_eV": 0.77, "of_which_the_change_from_the_perfect_film_eV": 0.93, "shift_with_the_hole_eV": {"r²SCAN": 0.53, "LAK": 0.54, "HSE06": 0.54}}], "other_atoms_within_4_Å": {"columns": "the atom (and its neighbours), its distance from the defect in Å, its initial-state shift in r²SCAN, and the change in that from the perfect film, in eV", "rows": ["In 38 (4 O and 1 H, was 5 O) 2.05 0.49 0.61", "O 164 (In3Zn) 2.25 -0.21 -0.05", "In 39 (6 O and 1 H, was 6 O) 2.28 0.07 0.20", "In 28 (5 O, was 6 O) 2.43 0.46 0.49", "O 101 (In4) 2.55 -0.12 -0.42", "O 83 (In4) 2.62 -0.27 -0.41", "O 110 (In4) 2.75 0.21 0.15", "O 99 (In4) 2.78 -0.04 0.01", "O 171 (In4) 2.79 0.20 0.18", "O 145 (In3Zn) 2.85 0.45 0.10", "O 103 (InZn3) 2.87 0.42 0.15", "O 153 (In4) 2.88 0.03 -0.19", "O 126 (In3, was In4) 2.89 0.28 0.12", "O 90 (In2Zn2) 2.91 0.08 0.40", "O 78 (In2Zn) 2.92 -0.24 -0.05", "In 11 (5 O) 2.95 -0.06 0.02", "In 21 (5 O) 2.98 -0.25 -0.01", "O 74 (In4) 3.04 0.69 0.13", "O 131 (In3) 3.11 -0.40 -0.02", "Zn 67 (5 O) 3.21 -0.03 0.16", "In 51 (5 O) 3.31 0.24 0.12", "In 33 (5 O) 3.40 0.27 -0.04", "O 85 (In2Zn2) 3.42 0.18 0.07", "In 24 (5 O) 3.48 0.23 -0.18", "O 135 (In4Zn) 3.52 0.30 0.12", "Zn 62 (4 O) 3.56 -0.24 -0.08", "In 10 (6 O) 3.79 -0.12 -0.03", "O 149 (In3) 3.83 -0.11 -0.01", "O 108 (In3) 3.84 -0.19 -0.10", "O 112 (In3) 3.87 -0.06 0.22", "O 130 (In3Zn) 3.88 -0.02 -0.03"]}, "initial-state_shifts_in_r²SCAN_of_the_cell's_101_O": {"mean_change_from_the_perfect_film_of_the_21_within_4_Å_eV": 0.04, "greatest_eV": {"here": 0.77, "at_the_same_sites_in_the_perfect_film": 0.75}, "number_over_+0.8_eV": {"here": 0, "at_the_same_sites_in_the_perfect_film": 0}}, "mean_seconds_for_one_hole_on_16_vCPUs,_with_the_last_two_starting_from_r²SCAN's_orbitals": {"the start in PBEsol": 202, "r²SCAN": 307, "LAK": 473, "HSE06": 2425}, "run_times": ["r²SCAN ground state, with core levels and field gradients, in VASP, 2 runs (174 to 175 atoms): 472 to 604 s each on 16 vCPUs (AMD EPYC).", "single points with a core hole in r²SCAN, then LAK, then HSE06, in VASP, 3 runs (175 atoms): 2,919 to 4,220 s each on 16 vCPUs (Intel Xeon).", "LAK ground state, with core levels and field gradients, in VASP (175 atoms): 816 s on 16 vCPUs (AMD EPYC).", "HSE06 ground state, with core levels and field gradients, in VASP (175 atoms): 3,342 s on 16 vCPUs (AMD EPYC)."]}